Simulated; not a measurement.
{"formula": "ZnN4H8Te", "space_group": "P2_1", "property": "spin–orbit splittings at the band edges", "method": {"name": "r²SCAN with spin–orbit coupling", "program": "dft", "known_error": "In our tests on 11 semiconductors with no atom heavier than tellurium, r²SCAN's split-off energies were typically 5% under the measured ones (in Carrier and Wei, arXiv:cond-mat/0403409), while its gaps are usually too narrow, and its spin splittings have had only one test against measurement (Sakano et al., arXiv:1205.3005)."}, "notes": ["The bands, and so the gap, were made self-consistent with spin–orbit coupling, with no atom moved.", "Coordinates of k are in the reciprocal axes of the conventional cell.", "The remaining notes are on the crystal's structure and ground state.", "The gap in r²SCAN+rVV10 is typically 20 to 30% too narrow, by our tests."], "caution": "The crystal's structure or ground state is in some doubt; see the notes after the results.", "structure": {"cell": {"a": 7.144, "b": 11.327, "c": 7.298, "beta": 101.58}, "sites": [["Zn", "2a", 0.063, 0, 0.1004], ["Zn", "2a", 0.4079, 0.4274, 0.6722], ["N", "2a", 0.1104, 0.5709, 0.4259], ["N", "2a", 0.1547, 0.1731, 0.075], ["N", "2a", 0.1618, 0.9413, 0.8679], ["N", "2a", 0.1688, 0.815, 0.8536], ["N", "2a", 0.2438, 0.2834, 0.5627], ["N", "2a", 0.2878, 0.1816, 0.6839], ["N", "2a", 0.3134, 0.5519, 0.4639], ["N", "2a", 0.3301, 0.211, 0.1972], ["H", "2a", 0.0481, 0.2274, 0.1036], ["H", "2a", 0.0691, 0.9731, 0.7516], ["H", "2a", 0.0694, 0.5701, 0.5521], ["H", "2a", 0.0853, 0.6541, 0.3714], ["H", "2a", 0.1022, 0.3022, 0.5527], ["H", "2a", 0.1652, 0.1873, 0.9382], ["H", "2a", 0.268, 0.2628, 0.431], ["H", "2a", 0.2369, 0.7935, 0.7478], ["H", "2a", 0.2503, 0.7845, 0.9755], ["H", "2a", 0.2774, 0.1073, 0.6023], ["H", "2a", 0.294, 0.9767, 0.8685], ["H", "2a", 0.3474, 0.5243, 0.3408], ["H", "2a", 0.3677, 0.2902, 0.146], ["H", "2a", 0.3835, 0.6304, 0.4963], ["H", "2a", 0.4281, 0.1883, 0.7482], ["H", "2a", 0.433, 0.1518, 0.1796], ["Te", "2a", 0.2525, 0.8809, 0.3772], ["Te", "2a", 0.3103, 0.5063, 0.9701]], "relaxed_in": "r²SCAN+rVV10", "starting_structure": "a measured one from the Crystallography Open Database"}, "values": {"r²SCAN_gap_without_the_coupling_eV": 3.51, "r²SCAN_gap_with_the_coupling_eV": 3.45, "valence_top_at": "near k = (0.29, 0, 0.04)", "conduction_bottom_at": "Γ", "valence_spin_splitting_meV": 65, "valence_spin_splitting_coefficient_α_eV_Å": 0.21, "conduction_spin_splitting_meV": 0, "conduction_spin_splitting_coefficient_α_eV_Å": "under 0.05"}, "ground_state": {"method": "r²SCAN+rVV10", "program": "dft", "energy_above_hull_meV_per_atom": 157, "magnetic_order": "none"}, "notes_on_the_results": {"notes": ["Without the coupling, neither edge is a threefold level that lies clear of the other bands, so no split-off energy is given.", "Spins at the valence edge: the band's two branches lie 65 meV apart. The edge lies 0.183 Å⁻¹ from the zone-boundary point k = (0.5, 0, 0), where time reversal makes them meet, and 22 meV higher than the band there. Near that point they part by 2αk, with a linear coefficient α of 0.21 eV Å along [3 0 1] and 0.10 across it. The spins keep mostly to one axis, roughly along [3 0 1]. Their component along it makes up 99% of their squared length, with each direction of k weighted by its splitting squared. But the spin–orbit field that splits the branches keeps less to one axis than the spins do, since they follow it more fully along some axes than along others. The field's share, which is the largest α² over the sum of α² along α's three principal axes, is 70%, and counts as the overall share. Rashba's pattern makes up 0% of the spins' squared length, with the same weights.", "Spins at the conduction edge: the band's two branches lie within 1 meV of each other. Near Γ they have no splitting that is linear in k, or one with a coefficient under 0.05 eV Å. The fit gives about 0.039, which is too small to be resolved here.", "The remaining notes are on the crystal's structure and ground state.", "Learned potentials relaxed some other structures of this formula and put them higher, and DFT didn't calculate them, so one may still be lower."]}, "run_times": {"this_property": ["r²SCAN single point, 2 runs (56 atoms): 10 s (20 k-points) and 27 s (72 k-points) on 16 vCPUs (AMD EPYC).", "r²SCAN single point with band energies, 2 runs (56 atoms, 20 k-points): 14 s (bands at 15 k-points) and 30 s (bands at 61 k-points) on 16 vCPUs (AMD EPYC).", "r²SCAN+SOC single point with band energies (56 atoms, 20 k-points, with a search for the band edges over many further k-points): 2.8 min on 16 vCPUs (AMD EPYC).", "Together these used 66 vCPU-minutes."]}}